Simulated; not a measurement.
{"formula": "Ca3MgO4", "space_group": "Cmmm", "property": "dielectric response", "method": {"name": "r²SCAN perturbation theory, at 0 K", "program": "dft", "known_error": "In our tests against measurements, in r²SCAN, electronic permittivities of main-group and closed-shell compounds were typically 4% too high (65 crystals), and static ones under 20 were 4% off (85, mostly measured at room temperature)."}, "notes": ["The indices and the reflectance, at normal incidence, hold well below the gap and above the vibrations, and the polarisability is by Clausius and Mossotti's relation. A single permittivity is a mean over directions, and the single index and the reflectance follow from the mean electronic permittivity. The principal indices are listed lowest first, and the birefringence is their spread.", "Tensors have x along a and y in the plane of a and b, and a Born tensor is that of the atom at its site's listed position, with a row for each direction of the field. An element's sites are numbered in the structure's order.", "The listed frequencies are harmonic, at Γ and transverse, with each degenerate set given once. Stability away from Γ wasn't calculated.", "The remaining notes are on the crystal's structure and ground state.", "The gap in r²SCAN is typically 20 to 30% too narrow, by our tests."], "values": {"static_permittivity": 17.7, "electronic_permittivity": 3.48, "ionic_permittivity": 14.2, "refractive_index": 1.87, "principal_refractive_indices": [1.863, 1.865, 1.867], "birefringence": 0.003, "reflectance_below_the_gap": 0.091, "electronic_polarisability_Å3_per_formula_unit": 11.0, "static_permittivity_tensor": [[16.3, 0, 0], [0, 17.7, 0], [0, 0, 19.0]], "electronic_permittivity_tensor": [[3.48, 0, 0], [0, 3.47, 0], [0, 0, 3.48]], "born_charges_e": [{"site": "Ca1", "mean": 2.31, "tensor": [[2.28, 0, 0], [0, 2.33, 0], [0, 0, 2.32]]}, {"site": "Ca2", "mean": 2.32, "tensor": [[2.33, 0.02, 0], [0.02, 2.3, 0], [0, 0, 2.33]]}, {"site": "Mg", "mean": 2.14, "tensor": [[2.17, 0, 0], [0, 2.16, 0], [0, 0, 2.11]]}, {"site": "O1", "mean": -2.25, "tensor": [[-2.21, 0, 0], [0, -2.36, 0], [0, 0, -2.2]]}, {"site": "O2", "mean": -2.29, "tensor": [[-2.35, 0, 0], [0, -2.19, 0], [0, 0, -2.34]]}], "infrared_active_frequencies_cm-1": [135, 172, 179, 216, 227, 235, 240, 248, 345, 368, 379, 397, 419, 463], "permittivity_that_each_adds": [1.8, 1.1, 0.12, 0.27, 1.77, 2.86, 1.48, 2.32, 0.51, 0.79, 0.8, 0.07, 0.1, 0.19], "other_optical_frequencies_cm-1": [211, 237, 244, 381, 388, 458, 536], "highest_polar_longitudinal_frequency_cm-1": 608}, "measured": ["Measured on Ca3MgO4 (alloy, Fm-3m): static permittivity 10 (film, 15 nm, capacitance-voltage)."], "structure": {"cell": {"a": 6.602, "b": 9.329, "c": 3.302}, "sites": [["Ca", "2a", 0, 0, 0], ["Ca", "4f", 0.25, 0.25, 0.5], ["Mg", "2b", 0.5, 0, 0], ["O", "4h", 0.2641, 0, 0.5], ["O", "4i", 0, 0.2577, 0]], "relaxed_in": "r²SCAN", "starting_structure": "a calculated one from the Alexandria database"}, "ground_state": {"method": "r²SCAN", "program": "dft", "energy_above_hull_meV_per_atom": 85, "magnetic_order": "none"}, "notes_on_the_results": {"notes": ["Of the 14.2 that the ions add to the mean permittivity, 2.86 comes from the vibration at 235 cm⁻¹ (kinetic energy 48% Ca and 47% O), 2.32 from that at 248 cm⁻¹ (68% O and 30% Ca) and 1.80 from that at 135 cm⁻¹ (63% Mg, 23% Ca and 14% O). The polar vibrations' mean frequency, weighted by what each adds and taken over inverse squares, is 213 cm⁻¹.", "The lowest optical vibration's kinetic energy is 63% Mg, 23% Ca and 14% O, and the highest one's 100% O.", "The structure's symmetry forbids piezoelectricity."]}, "run_times": {"this_property": ["r²SCAN DFPT Γ-point phonons, permittivity and Born charges with their ground state (8 atoms, 96 k-points, further k-points of its own for the field's response): 14 s on 16 vCPUs (AMD EPYC)."]}}